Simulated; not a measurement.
{"formula": "Cr2S3", "space_group": "P-31c", "property": "refractive index and optical absorption", "method": {"name": "r²SCAN by independent particles, moved to HSE06's gap, without excitons, local fields, phonons or spin–orbit coupling", "program": "dft", "known_error": "We have no test on magnets, and in our tests on 54 other crystals with direct gaps over 1.2 eV, it missed the refractive index measured below the gap by 3% on average."}, "notes": ["In a magnet one shift for all transitions is crude, and those within an ion's own shell, which colour many such crystals, are missing. Its magnetic order, with its orbitals, has less symmetry than the given structure, and so adds to any difference between polarisations. Domains, or warmth, would average that part out.", "HSE06 can open a false gap in a magnetic chalcogenide, pnictide or intermetallic compound of V, Cr, Fe, Co or Ni that is really a metal, or make a real gap far too wide: in one of our tests three times the measured one.", "The onsets share the error of HSE06's gap. In our tests on 44 magnetic insulators of 3d metals, HSE06 missed the measured gap, mostly an edge of absorption, by 0.7 eV on average, and was usually too wide.", "The remaining notes are on the crystal's structure and ground state.", "r²SCAN can choose the wrong magnetic order, or give one to a crystal that really has none."], "caution": "The crystal's structure or ground state is in some doubt; see the notes after the results.", "structure": {"cell": {"a": 5.953, "c": 11.265}, "sites": [["Cr", "2b", 0, 0, 0], ["Cr", "2c", "1/3", "2/3", 0.25], ["Cr", "4f", "1/3", "2/3", 0.5127], ["S", "12i", 0.0158, 0.343, 0.1193]], "relaxed_in": "r²SCAN", "starting_structure": "a calculated one from the Materials Project"}, "values": {"refractive_index_at_long_wavelengths": 3.29, "electronic_permittivity": 10.8, "refractive_index_at_589_nm": 4.0, "birefringence_at_long_wavelengths": 0.022, "birefringence_at_589_nm": 0.003, "abbe_number": null, "onset_of_direct_absorption_at_1_per_μm_eV": 1.38, "onset_above_band_gap_eV": 0.0, "onset_of_direct_absorption_at_10_per_μm_eV": 1.77, "direct_absorption_at_589_nm_per_μm": 22, "efficiency_of_an_ideal_solar_cell_0.5_μm_thick_by_direct_absorption_percent": 33.2}, "ground_state": {"method": "r²SCAN", "program": "dft", "energy_above_hull_meV_per_atom": 0, "magnetic_order": "ferrimagnetic", "kind_of_order_is_decided_in_this_method": false}, "notes_on_the_results": {"notes": ["Every transition is moved up by 0.55 eV, which makes the least direct gap 1.38 eV, as in HSE06. That is also its band gap.", "The transition across r²SCAN's least direct gap, at Γ, is allowed: its Kane energy 2|p|²/m is 1.36 eV, as a mean over polarisations (0.97 across c and 2.1 along c). Several states lie at each end, and the Kane energy is summed over those at one end.", "The polarisations' onsets lie close together: their spread, from where one reaches 1 per μm to where all do, is 0.02 eV.", "Up to 8 eV, the mean ε₂, smoothed, has peaks of 7.8 at 2.2 eV and 12 at 3.1 eV.", "Light of 589 nm lies above the direct gap, so the index there is the real part of a complex one, which we haven't tested and which can change fast with the wavelength. The mean index doesn't rise from 656 nm to 486, where it is 3.81 and 3.72, so it has no Abbe number.", "Sunlight (AM1.5G) offers 33.7 mA/cm² above the band gap of 1.38 eV, of which a film 500 nm thick on a mirror, with no reflection at its front, absorbs 33.3. With only the radiative loss of a perfect absorber with that gap, a film's efficiency would be 33.2%.", "The remaining notes are on the crystal's structure and ground state.", "The magnetic order is undecided, since the lowest states are too close to rank with confidence.", "In its magnetic order, a distortion shifts atoms by up to 0.04 Å, which is averaged out in the structure that is given.", "Without a U, the gap in r²SCAN of a compound with moments on an open d shell can be several times too narrow."]}, "run_times": {"this_property": ["HSE06 single point with band energies (20 atoms, 32 k-points, bands at 2 k-points, spin-polarised): 66 s on 16 vCPUs (AMD EPYC).", "r²SCAN single point with independent-particle optics, 2 runs (20 atoms, 144 k-points, spin-polarised): 35 s (1 k-point for the optics, 68 empty bands) and 21 min (110 empty bands) on 16 vCPUs (AMD EPYC).", "Together these used 6.0 vCPU-hours."]}}